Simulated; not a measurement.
{"guest": "N", "face": "Ru(10-15)", "about": "N on the face and between the atoms under it. That bears on whether it gathers at the face of a growing film of Ru, or is buried in it. The face was cut from the crystal with a = 2.71, c = 4.28 Å. It has narrow (0001) terraces, between steps of both close-packed sorts.", "coverage": "5 N atoms in the cell, or 4.9 on each nm². One goes under the face while the others stay on their sites.", "method": "Plane-wave PAW DFT in VASP 6.6.1, with its usual datasets at 450 eV. rev-vdW-DF2 made the structures, from the proposals of the learned potential PET-MAD. RPBE, BEEF-vdW and r²SCAN+rVV10 are single points on those, with all lengths scaled to each one's own lattice. The face is an ideal one, in a small cell with no other defect, and energies are electronic unless they say otherwise. The slab is Ru78, 9.6 Å thick with its lowest 21 atoms held, in a cell of 1.01 nm² by 23.3 Å. Its k-mesh is 2×3 shifted for structures and 3×4 shifted for energies, which are extrapolated from a Gaussian smearing of 0.2 eV, and have a dipole correction. The slab's runs have no spin, and each state was tested for a magnet from one start in rev-vdW-DF2. Against rev-vdW-DF2's, lengths are +0.9% in RPBE, +0.8% in BEEF-vdW, -0.3% in r²SCAN+rVV10. A depth is measured from the surface that a ball of radius 4 Å traces as it rolls over the film's nuclei. An atom is on the face where that is negative, shallow down to 2.15 Å, and deep from there to 4.3 Å.", "search": "PET-MAD relaxed 64 layers on the lone atom's sites, and DFT 3 of them. The layer is the lowest whose atoms all stay apart and on the face. The atom that goes under is PET-MAD's most weakly bound, among those whose removal moves no other by over 0.9 Å, if there are any. PET-MAD relaxed 480 starts of that atom, on the face and under it, and found 138 minima that leave the other atoms on their sites. DFT relaxed the lowest few of each zone, and also started in up to three shallow holes where PET-MAD has no minimum. A zone's state is the lowest that ended there. Any structure in which whole planes of the film had slid was set aside, even if lower, since these values are for the unfaulted film. PET-MAD then tried 192 bands between near minima, and 96 pushes of the atom. A top is the highest saddle that DFT converged on the lowest route that was found between two states, and was followed down on both sides. A route may begin at any site on the face whose depth is less than −0.8 Å, since moves along the face are taken to be easier. A lower state or route may exist, and a hop this near the face needn't have the bulk's barrier. Last, as a test, each buried state with a film atom over 0.6 Å off its clean site was shaken at random, by about 0.08 Å an atom, and relaxed again. One such shake can miss an unstable state.", "known_errors": ["Our check against measurements, mostly quoted ones, had only lone atoms in pure metals, with no halogen and only two on a lattice site. It added the interstitials' zero-point energies. For the deepest H's energy against the enthalpy of solution in the bulk, in 14 cases (H), rev-vdW-DF2 was off by a mean 0.11 eV (24% of their mean size), and by 21% in the changes between them, which met our mark. The first figure is 42% in RPBE, 52% in BEEF-vdW and 23% in r²SCAN+rVV10. For the face's state against the deepest, beside the enthalpy of segregation, in 15 cases (C, S, Si and H), rev-vdW-DF2 was off by a mean 0.29 eV (23% of their mean size), and by 56% in the changes between them, which missed our mark. The first figure is 25% in RPBE, 25% in BEEF-vdW and 30% in r²SCAN+rVV10. Those on a lattice site were off by 0.70 eV (50%) and 0.75 eV (79%), against measurements that we had marked beforehand as weak.", "For the barriers against measured ones, most of which are of diffusion in the bulk and were set beside the inner hop's, in 15 cases (C, H, N and O), rev-vdW-DF2 was off by a mean 0.24 eV (18% of their mean size), and by 34% in the changes between them, which missed our mark. The first figure is 17% in RPBE, 19% in BEEF-vdW and 19% in r²SCAN+rVV10.", "In random samples, the differences between a case's states and tops moved by a mean 0.01 eV (1% of their mean size) and at most 0.10 eV, in 174 cases, with two more k-points each way in rev-vdW-DF2. Lone atoms' formation energies then moved by a mean 0.01 eV (1% of their mean size) and at most 0.14 eV, in 171 cases. The Bader charges' grid wasn't tested.", "Our DFT code, a second code with its own datasets, differed on the energies between states and tops by a mean 0.02 eV (1% of their mean size) and at most 0.14 eV, in 122 cases, and in r²SCAN+rVV10 by a mean 0.02 eV (1% of their mean size) and at most 0.15 eV, in 122 cases. It didn't repeat the formation energies.", "On lattice sites, a larger slab moved those differences in rev-vdW-DF2 by a mean 0.11 eV (13% of their mean size) and at most 0.53 eV, in 18 cases, and the formation energies by a mean 0.09 eV (5% of their mean size) and at most 0.59 eV, in 20 cases.", "Between the atoms, a larger slab moved those differences in rev-vdW-DF2 by a mean 0.08 eV (4% of their mean size) and at most 0.37 eV, in 9 cases, and the formation energies by a mean 0.05 eV (4% of their mean size) and at most 0.20 eV, in 9 cases.", "With three times the starts, on the same potential, 1 of 119 states and 1 of 15 tops were new or over 0.05 eV lower."], "states": {"on the face": {"mean_formation_energy_eV": {"from": "NH3 less 3/2 H2, in the gas", "rev-vdW-DF2": -0.12, "RPBE": 0.25, "BEEF-vdW": 0.08, "r²SCAN+rVV10": -0.06, "range": "0.37 eV, 290% of their mean size", "signs": "differ"}, "in_rev-vdW-DF2": {"depth_Å": -1.35, "height_over_the_clean_face's_outermost_atoms_Å": 0.54, "nearest_neighbours_Å": {"Ru": [1.91, 1.92, 1.93]}, "nearest_other_guest_Å": 4.63, "bader_charge_e": -0.82, "largest_move_of_a_film_atom_Å": 0.15, "strain_energy_of_the_film_without_its_guests_on_the_structures_mesh_eV": 0.91, "wavenumbers_cm-1": "461 472 550", "it_and_its_neighbours_Å": "N 0.00 0.00 0.54; Ru -1.83 -0.20 0.03; Ru 0.30 1.45 -0.70; Ru 0.60 -1.35 -0.70; N 5.74 2.10 0.66; N 6.05 -0.83 0.67; N -1.67 -4.27 1.22; N 2.80 4.39 0.10"}}, "shallow": {"energy_over_that_on_the_face_eV": {"rev-vdW-DF2": 1.27, "RPBE": 1.28, "BEEF-vdW": 1.23, "r²SCAN+rVV10": 1.29, "range": "0.06 eV, 5% of their mean size", "signs": "agree"}, "in_rev-vdW-DF2": {"depth_Å": 0.4, "height_over_the_clean_face's_outermost_atoms_Å": -1.01, "nearest_neighbours_Å": {"Ru": [1.86, 1.92, 1.97, 1.97]}, "nearest_other_guest_Å": 3.12, "bader_charge_e": -0.92, "largest_move_of_a_film_atom_Å": 0.85, "strain_energy_of_the_film_without_its_guests_on_the_structures_mesh_eV": 2.49, "wavenumbers_cm-1": "477 503 754", "it_and_its_neighbours_Å": "N 0.00 0.00 -1.01; Ru 1.04 0.11 0.54; Ru -1.86 -0.20 -1.44; Ru 0.34 1.43 -2.31; Ru 0.64 -1.33 -2.31; N 1.61 1.92 0.86; N 1.98 -1.54 0.87; N 5.84 3.36 1.20; N -1.51 3.92 0.08"}}, "deep": {"energy_over_that_on_the_face_eV": {"rev-vdW-DF2": 2.39, "RPBE": 2.5, "BEEF-vdW": 2.42, "r²SCAN+rVV10": 2.52, "range": "0.13 eV, 5% of their mean size", "signs": "agree"}, "in_rev-vdW-DF2": {"depth_Å": 2.99, "height_over_the_clean_face's_outermost_atoms_Å": -3.61, "nearest_neighbours_Å": {"Ru": [2.0, 2.0, 2.0, 2.02, 2.02, 2.02]}, "nearest_other_guest_Å": 4.61, "bader_charge_e": -1.02, "largest_move_of_a_film_atom_Å": 0.19, "strain_energy_of_the_film_without_its_guests_on_the_structures_mesh_eV": 1.54, "wavenumbers_cm-1": "451 519 533", "it_and_its_neighbours_Å": "N 0.00 0.00 -3.61; Ru -1.95 -0.21 -3.99; Ru 0.59 -1.39 -4.91; Ru 0.27 1.49 -4.91; Ru -0.23 -1.45 -2.22; Ru -0.53 1.36 -2.21; Ru 1.93 0.20 -3.02; N 0.60 1.53 0.71; N 0.91 -1.37 0.71; N 5.07 3.28 1.23; N -1.52 -4.25 0.10"}}}, "barriers": {"rates": "By transition-state theory for one atom, at kT/h over the highest in free energy of the top and the two states, with no tunnelling or count of equivalent paths. Only that atom vibrates, harmonically and as in rev-vdW-DF2, with modes under 50 cm⁻¹ raised to that. At a top it has the two modes across its own motion.", "°C": [200, 300, 400], "from the face to the shallow state": {"route": "PET-MAD's route has 1 saddle.", "inward": {"barrier_eV": {"rev-vdW-DF2": 1.69, "RPBE": 1.68, "BEEF-vdW": 1.63, "r²SCAN+rVV10": 1.74, "range": "0.11 eV, 7% of their mean size"}, "rev-vdW-DF2_zero_point_change_to_the_top_eV": -0.02, "rev-vdW-DF2_prefactor_at_300_°C_per_s": "7.7e+12", "log10_rate_constant_per_s": {"rev-vdW-DF2": [-5.0, -1.8, 0.4], "RPBE": [-4.9, -1.8, 0.4], "BEEF-vdW": [-4.3, -1.3, 0.8], "r²SCAN+rVV10": [-5.5, -2.3, 0.0], "range": [1.2, 1.0, 0.8]}}, "outward": {"barrier_eV": {"rev-vdW-DF2": 0.42, "RPBE": 0.4, "BEEF-vdW": 0.4, "r²SCAN+rVV10": 0.45, "range": "0.05 eV, 12% of their mean size"}, "rev-vdW-DF2_zero_point_change_to_the_top_eV": -0.03, "rev-vdW-DF2_prefactor_at_300_°C_per_s": "9.2e+12", "log10_rate_constant_per_s": {"rev-vdW-DF2": [8.8, 9.5, 10.1], "RPBE": [9.0, 9.7, 10.2], "BEEF-vdW": [9.0, 9.7, 10.3], "r²SCAN+rVV10": [8.5, 9.3, 9.9], "range": [0.5, 0.4, 0.4]}}, "top_in_rev-vdW-DF2": {"depth_Å": -0.06, "height_over_the_clean_face's_outermost_atoms_Å": -0.68, "nearest_neighbours_Å": {"Ru": [1.84, 1.89, 2.0]}, "nearest_other_guest_Å": 2.92, "bader_charge_e": -0.91, "largest_move_of_a_film_atom_Å": 0.88, "strain_energy_of_the_film_without_its_guests_on_the_structures_mesh_eV": 2.38, "wavenumbers_cm-1": "410 775", "it_and_its_neighbours_Å": "N 0.00 0.00 -0.68; Ru 1.36 -0.31 0.52; Ru -1.59 -0.64 -1.46; Ru 0.60 0.98 -2.32; N 1.98 1.50 0.87; N 2.23 -1.99 0.85; N 6.11 2.91 1.20; N -1.23 3.46 0.07"}, "minima_on_its_two_sides_in_rev-vdW-DF2": {"outer": {"is": "on the face", "depth_Å": -1.0, "eV_against_the_top_on_the_structures_mesh": -1.61}, "inner": {"is": "shallow", "depth_Å": 0.4, "eV_against_the_top_on_the_structures_mesh": -0.4}}}, "from the shallow state to the deep state": {"route": "PET-MAD's route has 4 saddles, of which DFT tried the highest 2. DFT tried the tops of 3 routes.", "inward": {"no_single_barrier_or_rate": "In rev-vdW-DF2 on the structures' mesh, the route passes a minimum 1.20 eV under this state, at a depth of -1.0 Å, from which it has to climb 3.54 eV. That minimum would hold the atom, and the top's height wouldn't give the time that this way takes.", "top_over_this_state_eV": {"rev-vdW-DF2": 2.34, "RPBE": 2.33, "BEEF-vdW": 2.3, "r²SCAN+rVV10": 2.48, "range": "0.18 eV, 8% of their mean size"}}, "outward": {"no_single_barrier_or_rate": "In rev-vdW-DF2 on the structures' mesh, the route passes a minimum 2.35 eV under this state, at a depth of -1.0 Å, from which it has to climb 1.61 eV. That minimum would hold the atom, and the top's height wouldn't give the time that this way takes.", "top_over_this_state_eV": {"rev-vdW-DF2": 1.22, "RPBE": 1.11, "BEEF-vdW": 1.11, "r²SCAN+rVV10": 1.26, "range": "0.15 eV, 13% of their mean size"}}, "top_in_rev-vdW-DF2": {"depth_Å": 2.13, "height_over_the_clean_face's_outermost_atoms_Å": -3.14, "nearest_neighbours_Å": {"Ru": [1.82, 1.85, 1.86]}, "nearest_other_guest_Å": 4.23, "bader_charge_e": -0.92, "largest_move_of_a_film_atom_Å": 0.42, "strain_energy_of_the_film_without_its_guests_on_the_structures_mesh_eV": 2.43, "wavenumbers_cm-1": "678 803", "it_and_its_neighbours_Å": "N 0.00 0.00 -3.14; Ru 1.35 0.22 -1.94; Ru -0.26 -1.55 -4.11; Ru -0.58 1.48 -4.11; N 2.02 3.15 0.76; N 2.36 0.16 0.82; N -5.26 -3.27 1.22; N -0.10 -2.69 0.13"}, "minima_on_its_two_sides_in_rev-vdW-DF2": {"outer": {"is": "shallow", "depth_Å": 1.12, "eV_against_the_top_on_the_structures_mesh": -1.94}, "inner": {"is": "deep", "depth_Å": 2.82, "eV_against_the_top_on_the_structures_mesh": -1.08}}}}, "doubts": ["Some of these results are doubtful; see the notes after them."], "notes_on_the_results": {"doubts": ["The top before the shallow state may be too high, as another route couldn't be settled in DFT. The search hadn't ended after 65 DFT calculations."]}, "run_times": ["rev-vdW-DF2 single points on a crystal at several volumes in VASP (2 atoms): 370 s on 16 vCPUs (AMD EPYC).", "RPBE single points on a crystal at several volumes in VASP (2 atoms): 45 s on 16 vCPUs (AMD EPYC).", "BEEF-vdW single points on a crystal at several volumes in VASP (2 atoms): 384 s on 16 vCPUs (AMD EPYC).", "r²SCAN+rVV10 single points on a crystal at several volumes in VASP (2 atoms): 132 s on 16 vCPUs (AMD EPYC).", "a search with the learned potential PET-MAD, 11 runs (78 to 83 atoms): 14 to 4,190 s each on 16 vCPUs (AMD EPYC, Intel Xeon).", "rev-vdW-DF2 relaxation of a slab in VASP, with the learned potential PET-MAD choosing the steps, 25 runs (78 to 83 atoms): 976 to 7,201 s each on 16 vCPUs (AMD EPYC, Intel Xeon).", "rev-vdW-DF2 single point on a slab in VASP, with Bader's charges by critic2, 13 runs (78 to 83 atoms): 1,188 to 2,887 s each on 16 vCPUs (AMD EPYC, Intel Xeon).", "RPBE, BEEF-vdW and r²SCAN+rVV10 single points on a slab in VASP, 8 runs (78 to 83 atoms): 7,647 to 15,166 s each on 16 vCPUs (AMD EPYC, Intel Xeon).", "rev-vdW-DF2 test for spin in VASP (78 atoms): 2,540 s on 16 vCPUs (AMD EPYC).", "rev-vdW-DF2 test for spin, force constants of a guest, and single point without it in VASP, 8 runs (83 atoms): 2,506 to 9,354 s each on 16 vCPUs (AMD EPYC, Intel Xeon).", "rev-vdW-DF2 search for a saddle in VASP, with the learned potential PET-MAD choosing the steps, 11 runs (83 atoms): 1,712 to 5,416 s each on 16 vCPUs (AMD EPYC, Intel Xeon).", "rev-vdW-DF2 relaxations from a saddle's two sides in VASP, with the learned potential PET-MAD choosing the steps, 3 runs (83 atoms): 2,779 to 10,408 s each on 16 vCPUs (AMD EPYC, Intel Xeon).", "rev-vdW-DF2 band between two minima in VASP, with the learned potential PET-MAD choosing the steps (83 atoms): 28,977 s on 32 vCPUs (AMD EPYC).", "rev-vdW-DF2 relaxation of a molecule, and its single points in four functionals, in VASP, 2 runs (2 to 4 atoms): 132 to 197 s each on 16 vCPUs (AMD EPYC, Intel Xeon)."]}